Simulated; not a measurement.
{"title": "Infrared bands before and after a step. Cl* + H* → HCl(g), at the two atoms of one dimer (Ge–Cl and Ge–H) on Si(001)-2×1", "sort": "recombinative desorption", "process": "epitaxy on Si from the vapour, or its doping, pretreatment or contamination", "equation": "Cl* + H* → HCl(g)", "surface": "Si(001)-2×1: rows of dimers, eight to a cell. It is clean but for the reacting site. The site is the two atoms of one dimer (Ge and Ge), of which the first bears Cl and the second H. In the equation, * marks a group on the surface.", "series": [{"series": "recombinative desorption, as the reaction changes (crystal: Si; face: (001)-2×1; cover of the other sites: none; site: the two atoms of one dimer; site's atoms: Ge and Ge)", "what_changes": "the reaction", "here": "Cl* + H* → HCl(g), at the two atoms of one dimer (Ge–Cl and Ge–H)"}, {"series": "recombinative desorption, as the site's atoms change (reaction: Cl* + H* → HCl(g); crystal: Si; face: (001)-2×1; cover of the other sites: none; site: the two atoms of one dimer)", "what_changes": "the site's atoms", "here": "at the two atoms of one dimer (Ge–Cl and Ge–H)"}, {"series": "recombinative desorption, as the crystal changes (reaction: Cl* + H* → HCl(g); face: (001)-2×1; cover of the other sites: none; strain: that of growth on Si; at the two atoms of one dimer (Ge–Cl and Ge–H))", "what_changes": "the crystal", "here": "Si"}, {"series": "recombinative desorption, as the face changes (reaction: Cl* + H* → HCl(g); crystal: Si; cover of the other sites: none; site's atoms: Ge and Ge)", "what_changes": "the face", "here": "(001)-2×1, at the two atoms of one dimer (Ge–Cl and Ge–H)"}, {"series": "recombinative desorption, as the cover of the other sites changes (reaction: Cl* + H* → HCl(g); crystal: Si; face: (001)-2×1; at the two atoms of one dimer (Ge–Cl and Ge–H))", "what_changes": "the cover of the other sites", "here": "none"}, {"series": "recombinative desorption, as the site changes (reaction: Cl* + H* → HCl(g); crystal: Si; face: (001)-2×1; cover of the other sites: none; site's atoms: Ge and Ge)", "what_changes": "the site", "here": "at the two atoms of one dimer (Ge–Cl and Ge–H)"}], "method": {"structures": "The slab has 7 atomic layers, and was built at the bulk's r²SCAN+rVV10 lattice constants. Its lowest two layers are held, as is the underside's ending of H. The top's reconstruction and cover were chosen, and weren't tested against others. A learned potential (or in a few steps a rule) proposed the step's product, and r²SCAN+rVV10 in our DFT code relaxed it and the surface before the step. Lower forms may exist. The periodic cell is 15.37 by 15.37 Å at 90°, with about 10 Å of vacuum along z. For this record each method relaxed all but the 64 held atoms again, in that same cell, by our quasi-Newton optimiser on VASP's forces, to 0.015 eV/Å unless a doubt says otherwise.", "dft": "Plane-wave PAW DFT in VASP 6.6.1, with a cutoff of 520 eV, the single k-point (0.25, 0.25), Gaussian smearing of 0.02 eV, a dipole correction, and no spin unless a note says so. A value is r²SCAN+rVV10's unless it names another method.", "vibrations": "Each method's force constants are from central differences of its forces, at ±0.03 Å, or ±0.015 Å for an H on C, N, O, F or another H. Only the atoms whose positions are listed move: the added and the reacting groups, some other groups whose bond to H the step stretches, shortens or turns, and some of the atoms that hold them. The others are held in place, and atoms that a translation of the slab relates share their constants.", "bands": "A band gathers nearby modes with one assignment, and gives their summed intensity and their mean wavenumber, weighted by the intensities of r²SCAN+rVV10's modes. Another method's modes, and those with every moving H replaced by D, are matched by overlap, and left out where that is poor. Modes under 300 cm⁻¹ aren't given, nor the slab's own, nor most that are dark because like groups move out of phase. A band's coupling is the kinetic energy that the held neighbours would have as free masses, as a share of its own. It's stated from 4%, where the band is less sure, and the band is left out from 8%, or from 30% for a ligand's own motion. Some that are given still lie among the slab's own phonons, and would mix with them.", "assignments": "Our code makes the assignments, by each bond's share of the potential energy and the bends' kinetic energies. Shares are rough for bends, and for bonds in a ring or a bridge, so a name with a share under half is unsure too. “On” lists a group's bonded neighbours, and a dash says nothing of a bond's order. A force constant is the Cartesian one between the bond's two atoms, along the bond, and not a valence one.", "intensities": "An intensity is the usual double-harmonic one, per mole of cells, for only the named directions of the field. The normal one is from the slope of the whole cell's dipole, so it includes the slab's screening, and is that for a field in the vacuum. That slope is found from the forces in fields of ±0.1 V/Å. The in-plane one sums both directions, from PBEsol's Born charges by perturbation theory, with no dipole correction. These are rough on so few k-points, and what their sum misses zero by is taken off the slab's own heavy atoms. ", "anharmonicity": "“With anharmonicity” is an estimate for stretches of H, which takes each bond as a Morse oscillator whose exponent is from DFT's forces at ±0.06 Å, with one exponent for all of a carbon's H. It's rough for hydrogen-bonded groups."}, "known_errors": ["Against 31 measured bands of groups on semiconductors, r²SCAN+rVV10's wavenumbers (with anharmonicity for stretches of H, and otherwise harmonic) are a median 0.6% off, or 12 cm⁻¹, with 12 too high. 30 are within 6%, and the worst is 7% off. Of 23 differences of 20 cm⁻¹ or more between like bands, 23 have the right sign, and their median error is 30%. That passed our marks, which were a median of 2.5%, nine in ten within 6%, four signs in five, and differences to 50%.", "Intensities weren't checked on surfaces. In 21 measured bands of 8 small gases, r²SCAN+rVV10's are a median 18% off, and lie between 0.7 and 1.6 times the measured ones, which are themselves unsure by 10 to 20%.", "On 10 structures, letting one more shell of atoms move moved the bands above 1200 cm⁻¹ by a median of under 0.1% (at most 0.9%), and moved or split the lower ones by a median 0.7% (at most 7.4%). The former's intensities of over 10 km/mol changed by a median of under 1% (at most 87%).", "On 10 structures, a cutoff of 800 eV with finer grids (or on a metal a finer k-mesh and semicore shells) moved the bands above 1200 cm⁻¹ by a median 0.4% (at most 0.9%), and moved or split the lower ones by a median 0.2% (at most 2.1%). The former's intensities of over 10 km/mol changed by a median 3% (at most 25%).", "Wavenumbers are unscaled, and are for this one structure at rest, with its periodic images moving in phase. Overtones, Fermi resonances, line widths, temperature, other conformers and sites, and coupling to groups that are held are all left out."], "before_the_step": {"moving_atoms": "Ge₂HCl", "modes_given": "4 of 12", "bands": [{"assignment": "Ge–H stretch of GeH on Ge and two Si", "at": "Ge12", "modes": 1, "harmonic_per_cm": {"r²SCAN+rVV10": 2097, "rev-vdW-DF2": 1999, "PBEsol": 2029}, "with_anharmonicity_per_cm": 2017, "harmonic_with_D_per_cm": 1493, "normal_intensity_km_per_mol": {"r²SCAN+rVV10": 17, "rev-vdW-DF2": 17, "PBEsol": 14}, "in_plane_intensity_km_per_mol": {"PBEsol": 45}, "bond_Å": {"r²SCAN+rVV10": 1.534, "rev-vdW-DF2": 1.549, "PBEsol": 1.543}, "force_constant_eV_per_Å2": 15.6}, {"assignment": "bend of GeH on Ge and two Si", "at": "Ge12", "modes": 2, "harmonic_per_cm": {"r²SCAN+rVV10": 562, "rev-vdW-DF2": 537, "PBEsol": 539}, "range_per_cm": [534, 569], "harmonic_with_D_per_cm": 402, "normal_intensity_km_per_mol": {"r²SCAN+rVV10": 0.0, "rev-vdW-DF2": 0.0, "PBEsol": 0.0}, "in_plane_intensity_km_per_mol": {"PBEsol": 840}}, {"assignment": "Ge–Cl stretch of Cl on Ge", "at": "Cl146", "modes": 1, "harmonic_per_cm": {"r²SCAN+rVV10": 383, "rev-vdW-DF2": 362, "PBEsol": 373}, "normal_intensity_km_per_mol": {"r²SCAN+rVV10": 15, "rev-vdW-DF2": 14, "PBEsol": 15}, "in_plane_intensity_km_per_mol": {"PBEsol": 31}, "bond_Å": {"r²SCAN+rVV10": 2.186, "rev-vdW-DF2": 2.21, "PBEsol": 2.189}, "force_constant_eV_per_Å2": 11.5}], "agreement": "rev-vdW-DF2's wavenumbers lie a mean 4.9% below r²SCAN+rVV10's, and it agrees on the order of 1 of 1 pair of bands 20 to 200 cm⁻¹ apart. PBEsol's wavenumbers lie a mean 3.3% below r²SCAN+rVV10's, and it agrees on the order of 1 of 1 pair of bands 20 to 200 cm⁻¹ apart.", "positions_Å": "Ge11 8.30 7.69 13.69; Ge12 10.79 7.69 13.80; H145 11.36 7.69 15.23; Cl146 7.50 7.69 15.73"}, "difference_spectrum": {"about": "r²SCAN+rVV10's harmonic spectrum of the moving groups alone, after the step less before, for a field along the normal, with Gaussian lines 20 cm⁻¹ wide at half height. These are its largest peaks above 950 cm⁻¹ that come from the bands given, each as the km/mol of one line of the same height. A band that only shifts makes a loss beside a gain, though one of the two can be too low or too weak to be listed. Gases aren't included. Nor are any groups that were held, whose intensities can change by as much or more, as an adsorbate screens or turns them.", "peaks": [{"per_cm": 2097, "loss": 17, "mostly": "Ge–H stretch of GeH on Ge and two Si"}]}, "notes": ["No bands were calculated after the step, where the reacting site has only bare atoms."], "run_times": ["r²SCAN+rVV10 relaxation in VASP, after a rough warm-up in PBEsol (146 atoms): 1,115 s on 32 vCPUs (AMD EPYC).", "r²SCAN+rVV10 force constants and dipole derivatives by finite differences in VASP, after a rough warm-up in PBEsol (146 atoms): 8,515 s on 32 vCPUs (AMD EPYC).", "r²SCAN+rVV10 forces in two fields along the normal in VASP, after a rough warm-up in PBEsol (146 atoms): 1,098 s on 32 vCPUs (AMD EPYC).", "rev-vdW-DF2 relaxation in VASP, after a rough warm-up in PBEsol (146 atoms): 1,817 s on 16 vCPUs (AMD EPYC).", "rev-vdW-DF2 force constants and dipole derivatives by finite differences in VASP, after a rough warm-up in PBEsol (146 atoms): 10,567 s on 16 vCPUs (Intel Xeon).", "rev-vdW-DF2 forces in two fields along the normal in VASP, after a rough warm-up in PBEsol (146 atoms): 1,280 s on 16 vCPUs (AMD EPYC).", "PBEsol relaxation in VASP, after a rough warm-up in PBEsol (146 atoms): 989 s on 16 vCPUs (AMD EPYC).", "PBEsol force constants and dipole derivatives by finite differences in VASP, after a rough warm-up in PBEsol (146 atoms): 6,450 s on 16 vCPUs (AMD EPYC).", "PBEsol Born charges by perturbation theory in VASP, after a rough warm-up in PBEsol (146 atoms): 3,013 s on 16 vCPUs (AMD EPYC).", "PBEsol forces in two fields along the normal in VASP, after a rough warm-up in PBEsol (146 atoms): 594 s on 16 vCPUs (AMD EPYC)."]}